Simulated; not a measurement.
{"formula": "NiPd5Zn6", "space_group": "Cmmm", "property": "electric field gradients and quadrupole couplings", "method": {"name": "r²SCAN", "program": "our DFT code", "known_error": "In our tests on 74 crystals, 83 quadrupole couplings of various elements lay typically 10% from the measured ones, and within 25% four times in five, though small ones can be far off."}, "notes": ["The gradients are for atoms at rest. Vzz is the tensor's principal value of largest size. A coupling is the size of eQVzz/h, for the isotope's tabulated quadrupole moment Q (Stone, IAEA, INDC(NDS)-0833, 2021). A site's number counts its element's sites in the structure's order.", "The gradient at Ni is less sure than the known error says. In our repeats of gradients over 0.3 × 10²¹ V/m² that passed our other checks, our DFT code's and VASP's sizes differed by over a quarter at 17 of 48 sites of Ni and 12 of 44 of Ir, against 4% of all others."], "caution": "Some of these results are doubtful; see the notes after them.", "values": {"sites": {"Ni": {"Vzz_1e21_V_per_m2": 1.59, "asymmetry": 0.06, "isotope": "61Ni", "quadrupole_coupling_size_MHz": 6.25, "highest_NQR_line_MHz": 3.12}, "Pd1": {"Vzz_1e21_V_per_m2": 4.97, "asymmetry": 0.02, "isotope": "105Pd", "quadrupole_coupling_size_MHz": 79.3, "highest_NQR_line_MHz": 23.8}, "Pd2": {"Vzz_1e21_V_per_m2": 3.87, "asymmetry": 0.0, "isotope": "105Pd", "quadrupole_coupling_size_MHz": 61.8, "highest_NQR_line_MHz": 18.5}, "Pd3": {"Vzz_1e21_V_per_m2": 5.38, "asymmetry": 0.01, "isotope": "105Pd", "quadrupole_coupling_size_MHz": 85.9, "highest_NQR_line_MHz": 25.8}, "Zn1": {"Vzz_1e21_V_per_m2": -1.57, "asymmetry": 0.58, "Vzz_axis": "along c", "isotope": "67Zn", "quadrupole_coupling_size_MHz": 4.65, "highest_NQR_line_MHz": 1.32}, "Zn2": {"Vzz_1e21_V_per_m2": -1.78, "asymmetry": 0.28, "Vzz_axis": "along c", "isotope": "67Zn", "quadrupole_coupling_size_MHz": 5.24, "highest_NQR_line_MHz": 1.55}}}, "structure": {"cell": {"a": 4.04, "b": 12.128, "c": 6.642}, "sites": [["Ni", "2a", 0, 0, 0], ["Pd", "2d", 0, 0, 0.5], ["Pd", "4i", 0, 0.3358, 0], ["Pd", "4j", 0, 0.3327, 0.5], ["Zn", "4l", 0, 0.5, 0.2439], ["Zn", "8n", 0, 0.1635, 0.2454]], "relaxed_in": "r²SCAN", "starting_structure": "a calculated one from the Alexandria database"}, "ground_state": {"method": "r²SCAN", "program": "our DFT code", "energy_above_hull_meV_per_atom": 17, "magnetic_order": "none"}, "notes_on_the_results": {"notes": ["The gradient at Pd1, Pd2 and Pd3 is what is left of large parts that cancel. In our repeats of gradients over 0.3 × 10²¹ V/m² that passed our other checks, our DFT code's and VASP's sizes differed by over a quarter at 3 of 36 sites of Pd and 12 of 55 of Pt.", "At Ni, Pd1, Pd2 and Pd3, a coarser mesh of k-points may change the gradient by up to a quarter, or by 0.04 × 10²¹ V/m² where it is small."]}, "run_times": {"this_property": ["Our DFT code, r²SCAN single point with electric field gradients (12 atoms, 1,152 k-points): 30 s on 16 vCPUs (AMD EPYC).", "Our DFT code, r²SCAN single point with electric field gradients (12 atoms, 540 k-points): 47 s on 4 vCPUs (AMD EPYC).", "Together these used 11 vCPU-minutes."]}}